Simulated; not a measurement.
{"formula": "KCa4(BO3)3", "space_group": "Ama2", "property": "point defect", "of": {"defect": "Tb on Ca's site", "site": ["Ca", "4a", 0, 0, 0.469]}, "method": {"name": "r²SCAN supercell at one k-point, searched from several starting structures in PBEsol, corrected for its size, and set against HSE06's band edges, with the 4f electrons of Tb held in the core, as many as Tb³⁺ has", "program": "VASP 6.6.1, with our DFT code for the band edges and the permittivity, and pydefect 0.10.1 for the correction", "known_error": "This sort of defect wasn't checked systematically, but donors' levels deeper than 0.1 eV were 0.4 eV from measured ones on average, and anion vacancies' 0.6 eV; any level at which the 4f shell of Tb gains or loses an electron is missing, and so is any charge that needs one; formation energies were 0.5 eV off for Schottky and Frenkel pairs, nearly all in halides, and a like calculation of neutral oxygen vacancies was 0.8 eV off."}, "notes": ["The competing phases have Tb only as trivalent, so a real phase with another valence could raise the defect's least cost.", "The 4f electrons of Tb are held in the core, so any band edge, level or trapping that they would bring is left out.", "The remaining notes are on the crystal's structure and ground state.", "The gap in r²SCAN is typically 20 to 30% too narrow, by our tests."], "caution": "Some of these results are doubtful; see the notes after them.", "values": {"host_band_gap_eV": 6.49, "stable_charges": null, "transition_levels": [{"charges": "+1/0", "above_valence_band_eV": null, "below_conduction_band_eV": null}, {"charges": "0/-1", "above_valence_band_eV": null, "below_conduction_band_eV": null}], "formation_energy_with_fermi_level_at_valence_band_top_eV": {"+1": -3.9, "0": null, "-1": 7.35}, "formation_energy_with_fermi_level_in_mid_gap_eV": -0.66, "growth_for_these_energies": {"favours_the_defect": "most", "chemical_potentials_from_elements_at_0_K_eV": {"Tb": -2.63, "Ca": -2.05}, "in_equilibrium_with": ["solid CaB₆ from the Materials Project", "solid Tb₂O₃ from the Materials Project", "solid CaTbO(BO₃) (structure by analogy)", "solid K₃Tb(BO₃)₂ from the Materials Project"]}, "unpaired_electrons_outside_4f_shells": {"+1": 0, "0": 1, "-1": 0}}, "structure": {"cell": {"a": 10.602, "b": 11.477, "c": 6.508}, "sites": [["K", "4b", 0.25, 0.0812, 0.0005], ["Ca", "4a", 0, 0, 0.469], ["Ca", "4b", 0.25, 0.3468, 0.2413], ["Ca", "8c", 0.0288, 0.2866, 0.6102], ["B", "4a", 0, 0, 0.8963], ["B", "4b", 0.25, 0.1211, 0.4438], ["B", "4b", 0.25, 0.3267, 0.8184], ["O", "4a", 0, 0, 0.1063], ["O", "4b", 0.25, 0.0342, 0.586], ["O", "4b", 0.25, 0.3523, 0.6134], ["O", "8c", 0.0264, 0.3983, 0.2909], ["O", "8c", 0.1376, 0.1657, 0.3636], ["O", "8c", 0.1379, 0.3087, 0.924]], "relaxed_in": "r²SCAN", "starting_structure": "a measured one from the Crystallography Open Database"}, "ground_state": {"method": "r²SCAN", "program": "our DFT code", "energy_above_hull_meV_per_atom": 0, "magnetic_order": "none"}, "notes_on_the_results": {"notes": ["Charges from +1 to −1 were calculated, in a supercell of 102 atoms whose images lie 10.6 Å apart. There, at one mean-value k-point, away from Γ, VASP relaxed 13 defect structures with PBEsol, and then, with r²SCAN, the best at each charge that the defect held. A relaxation stops, often at its first step in the second functional, once it is predicted to gain under 4 meV more in the first or 8 meV in the second, and that gain is counted. One that runs out of steps may have up to 50 meV left. The size correction (after Kumagai and Oba) uses a static permittivity of 9 to 25 by axis. Of three sites it is on the one that is lowest at a charge of +1, by 0.09 and 0.13 eV in PBEsol. Its other charges were started only there, and on another site its levels may differ.", "Aligned by the mean electrostatic potential, HSE06's valence-band top lies 0.81 eV below r²SCAN's, and its conduction-band bottom 0.26 eV above r²SCAN's, whose gap is 5.42 eV with the supercell's settings. Unless it is said below, a deep level stays put while those edges move, so its depth changes by that edge's shift.", "The charges' crossing (+1/−1) lies 5.63 eV above the valence-band top.", "At a charge of +1, it has 9 O at 2.32 to 2.61 Å and 1 B at 2.77 Å, where Ca had 9 O at 2.36 to 2.79 Å and 1 B at 2.78 Å. At a charge of −1, it has 8 O at 2.26 to 2.75 Å and 2 B at 2.55 to 2.84 Å, where Ca had 9 O at 2.36 to 2.79 Å and 1 B at 2.78 Å (of which 1 O is now 3.17 Å away), and lies 0.3 Å off the site, and one B atom has moved 0.8 Å off its site. At a charge of 0 the defect has the localised electron. 25% of its orbital is on one B, with 20% on one Tb and 35% in all on four O nearby. The B's 3 bonds to O, of 1.36 to 1.40 Å, lengthen by between 0.05 and 0.08 Å. The B moves 0.34 Å out of the plane of those three.", "The following capture's numbers are only for information, and aren't settled, since the energy of one of its two charges isn't. At a charge of 0 the defect can capture a hole from the valence-band top, which frees 5.36 eV. The atoms then move, by 4.7 amu^½ Å in mass-weighted distance, and give 2.21 eV to phonons, so the emission peaks at 3.14 eV. Of that relaxation, 0.43 eV is the correction for the cell's size, mostly for the ions' polarisation beyond it. The motion and its forces are only those within the cell. By the forces that set off that motion, the phonons' mean energy is 83 meV, and so the Huang–Rhys factor is 26. That makes the band 1.01 eV wide at half its height in the cold, and 1.05 eV at 300 K. The two states' parabolas cross 1.1 eV up, which is the classical barrier to capture without light. Any error in HSE06's gap passes into these energies.", "At a charge of 0 the electron is loosely trapped. In our tests such ones came out up to 1.1 eV deeper than in HSE06, so that charge's energy and levels aren't settled.", "These numbers aren't settled, and are only for information. The charges that came out stable are +1, 0 and −1. With the Fermi level at the valence-band top, the formation energy came out at 1.45 eV at a charge of 0. A localised carrier's energy is from an orbital of the distorted cell without it, and moves with its band edge from r²SCAN to HSE06. Counted from the valence-band top, the runs put the level (+1/0) at 5.36 eV and the level (0/−1) at 5.90 eV.", "O₂ is taken as no richer than at 1000 K and 1 bar, and all else is at 0 K. With the Fermi level less than 3.90 eV above the valence-band top its energy is below zero, so it would form until it had pushed the Fermi level back.", "Only the nearest neighbours are listed, so longer bonds may be left out. HSE06 often makes so wide a gap too narrow, by a few tenths of an eV or, in the widest, by over 2 eV, so levels may lie further from one edge or both than is given, and one just inside the true gap may be missed. The edges' error also passes into the formation energies of charged states, and of those with a shallow or localised carrier."]}, "run_times": {"this_property": ["Our DFT code, r²SCAN single point (34 atoms, 24 k-points): 20 s on 4 vCPUs (AMD EPYC).", "Our DFT code, HSE06 single point with band energies (34 atoms, 18 k-points, bands at 3 k-points): 2.5 min on 16 vCPUs (AMD EPYC).", "Our DFT code, r²SCAN single point with band energies (34 atoms, 75 k-points, bands at 4 k-points): 12 s on 16 vCPUs (AMD EPYC).", "Our DFT code, r²SCAN DFPT Γ-point phonons, permittivity and Born charges with their ground state (34 atoms, 24 k-points, further k-points of its own for the field's response): 1.7 min on 16 vCPUs (AMD EPYC).", "pydefect, finite-size charge corrections, 20 runs: 2 to 4 s each on 4 vCPUs, summing to 50 s.", "Its runs, timed or not, include those on the perfect crystal, and any on an element, but not those behind its hull of competing phases."]}}